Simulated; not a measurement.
{"formula": "ZnNbF6", "space_group": "C2/m", "property": "magnetic ground state among collinear orders", "method": {"name": "r²SCAN", "program": "dft", "known_error": "On insulators without a U in our tests, it told rightly whether a magnet has a net moment or is an antiferromagnet in 124 of 135, missed measured ordered moments by 0.4 μB on average, and gave an order to 9 of 22 that really have none. Its competing phases and elements may have used one too. Put on one zero, their energies agreed within 0.13 meV per atom in nine of ten, but about one magnetic run in fifty ended in another state."}, "notes": ["The moments are spins alone, and a site's is that within a sphere whose radius is about 0.4 of its atom's shortest bond. That holds only a third to three quarters of a 4d or 5d ion's spin."], "caution": "Some of these results are doubtful; see the notes after them.", "values": {"magnetic_order": "ferromagnetic", "kind_of_order_is_decided_in_this_method": false, "net_moment_μB_per_formula_unit": 1.0, "magnetisation_T": 0.1, "site_moments_μB": {"Nb": 0.49}, "list_of_orders_from_another_structure_or_filling": [{"order": "spins opposed in 7/12 of the Nb–Nb pairs at 5.64 Å", "energy_meV_per_magnetic_atom": -190}, {"order": "spins opposed in 2/3 of the Nb–Nb pairs at 5.64 Å", "energy_meV_per_magnetic_atom": -178}, {"order": "spins opposed in half of the Nb–Nb pairs at 5.64 Å", "energy_meV_per_magnetic_atom": -55}, {"order": "parallel spins", "energy_meV_per_magnetic_atom": 0}]}, "structure": {"cell": {"a": 9.069, "b": 5.757, "c": 5.302, "beta": 123.26}, "sites": [["Zn", "2a", 0, 0, 0], ["Nb", "2d", 0, 0.5, 0.5], ["F", "4i", 0.2528, 0, 0.1318], ["F", "8j", 0.0538, 0.2495, 0.3091]], "relaxed_in": "r²SCAN", "starting_structure": "a calculated one from the Open Quantum Materials Database"}, "ground_state": {"method": "r²SCAN", "program": "dft", "energy_above_hull_meV_per_atom": 24}, "notes_on_the_results": {"notes": ["By their coarse meshes of k-points, the list's energies can be several meV off.", "The crystal's relaxation began in space group Fm-3m with 8 atoms in the primitive cell, and didn't keep that symmetry.", "The magnetic order is undecided, since the lowest states are too close to rank with confidence. One of them has opposed spins and no net moment, and the values are for another.", "No state is clearly lower than this one, of those found from nine collinear starts. The list's distances and energies, per Nb, are from rougher runs with fewer k-points, on the structure to which parallel spins first relaxed. With the two compared states relaxed and with the full k-points, the best other state lies 0.1 meV per Nb lower. That is so slight that parallel spins are shown by convention. The gap depends on the order: in r²SCAN and on the same k-points, another state, with opposed spins and no net moment, has a gap that is 0.08 eV wider. The list leaves out the state without moments, which lies at +289. In the list, the states at −55 and 0 are metals.", "Parallel spins gain 328 meV per Nb on leaving the crystal's symmetry, under which the electrons share a degenerate level's orbitals equally. That comes from filling some of those orbitals rather than others, together with the distortion, and mostly from the filling if the atoms hardly move.", "The list is from before parallel spins gained 328 meV per Nb, so its differences hold much of that gain, and aren't couplings of the spins.", "Without a U, the gap in r²SCAN of a compound with moments on an open d shell can be several times too narrow."]}}